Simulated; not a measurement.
{"material": "amorphous Zr₄₈Al₃₁Hf₂₁ oxynitride with 29% N", "nominal_atomic_percent": {"Al": 11.87, "Hf": 8.04, "N": 17.89, "O": 43.81, "Zr": 18.38}, "how_its_cells_were_made": "The learned potential PET-MAD-S 1.6 cooled 6 melts of about 100 atoms (starting temperature 3500 to 4300 K) at 78 to 94 K/ps, with its pressure corrected to DFT's, to 45% of their starting temperature, and then to 300 K in a few ps. VASP, in r²SCAN+rVV10 without spin, then relaxed each glass's atoms and volume at 0 K. Springs kept the hot anions from pairing. So fast a quench leaves more disorder than a real glass has, and the composition may really crystallise or unmix.", "cell": "Number 1 of 6. One cell's values scatter about the glass's.", "atoms_in_the_cell": {"Al": 12, "Hf": 8, "N": 18, "O": 43, "Zr": 18}, "structure": {"method": "A learned potential's quench, last relaxed in r²SCAN+rVV10 by our DFT code.", "cubic_cell_side_angstrom": 10.714, "positions_angstrom": {"Al": [[9.85, 0.6, 10.4], [8.06, 6.64, 0.88], [0.22, 3.39, 10.56], [0.98, 9.83, 3.59], [2.76, 8.82, 5.51], [4.6, 6.7, 6.71], [5.08, 2.05, 1.31], [3.02, 3.75, 0.07], [7.82, 2.45, 5.18], [4.88, 3.13, 5.21], [2.0, 1.28, 9.13], [0.79, 4.92, 1.83]], "Hf": [[2.87, 2.74, 3.2], [8.71, 9.69, 2.55], [7.7, 3.54, 10.09], [5.75, 9.5, 7.67], [7.49, 5.07, 6.85], [5.26, 10.58, 4.41], [9.94, 2.51, 8.07], [10.25, 1.74, 2.84]], "N": [[4.27, 5.16, 0.01], [7.18, 5.05, 0.51], [9.66, 4.18, 9.42], [9.24, 8.41, 4.52], [0.4, 1.79, 9.77], [3.47, 4.26, 4.82], [10.21, 0.16, 4.23], [6.5, 4.11, 8.54], [1.3, 5.61, 5.93], [3.23, 2.17, 1.14], [5.23, 0.18, 1.27], [9.13, 0.72, 1.4], [1.45, 4.77, 10.68], [7.15, 0.72, 5.05], [0.82, 3.03, 6.87], [9.05, 5.94, 5.69], [1.29, 8.02, 4.34], [6.12, 2.31, 10.57]], "O": [[4.49, 9.71, 6.03], [9.12, 2.91, 4.05], [4.33, 1.67, 4.27], [1.12, 2.5, 4.21], [6.53, 3.63, 5.43], [7.35, 8.88, 6.65], [0.07, 3.26, 1.6], [2.49, 4.52, 2.42], [10.02, 9.15, 7.09], [3.7, 7.28, 5.34], [3.71, 8.66, 0.63], [1.56, 6.74, 2.04], [8.99, 7.38, 10.29], [8.71, 3.35, 6.6], [7.31, 9.49, 1.14], [0.31, 5.27, 3.57], [1.54, 7.57, 9.99], [9.99, 5.9, 1.25], [2.33, 10.47, 10.01], [2.08, 10.4, 4.98], [6.48, 8.98, 3.68], [1.66, 0.37, 7.65], [4.04, 5.38, 7.72], [6.18, 6.34, 5.98], [1.55, 0.48, 2.46], [4.22, 6.74, 2.41], [7.13, 9.44, 9.2], [9.74, 0.96, 6.76], [3.08, 2.75, 9.2], [8.4, 7.56, 2.37], [4.27, 2.64, 6.8], [6.8, 5.88, 3.31], [5.21, 3.33, 2.53], [7.51, 6.54, 8.3], [8.47, 1.46, 9.49], [6.18, 7.24, 0.49], [10.63, 9.1, 2.16], [1.88, 8.38, 7.01], [4.97, 7.75, 8.16], [10.08, 9.76, 9.58], [5.47, 0.56, 8.62], [10.42, 7.05, 8.15], [3.94, 9.67, 3.11]], "Zr": [[1.14, 9.17, 8.69], [2.95, 6.79, 0.62], [8.66, 8.28, 8.5], [5.07, 2.54, 8.64], [10.39, 4.33, 5.33], [5.58, 5.2, 1.92], [10.39, 7.24, 2.9], [6.89, 0.31, 10.54], [7.45, 7.25, 4.54], [5.44, 8.72, 1.81], [2.62, 4.24, 6.74], [8.78, 10.18, 5.69], [0.88, 1.08, 5.84], [10.62, 6.12, 9.9], [5.76, 5.99, 9.5], [2.49, 6.08, 4.02], [0.06, 7.45, 6.03], [3.1, 10.65, 1.22]]}}, "density": {"method": "The volume that VASP's r²SCAN+rVV10 gave after the learned potential's quench.", "known_error": "It was 4% from the measured density (root mean square) in 45 oxide glasses and dense films.", "g_per_cm3": 5.85}, "thermal_conductivity": {"method": "Calculated by the harmonic theory of Allen and Feldman, in r²SCAN+rVV10 without spin, by our plane-wave PAW DFT code. That relaxed the cell's atoms again at its volume, to 0.003 eV/Å, and found its force constants by perturbation theory, at 500 eV and Γ. They were interpolated to 4×4×4 wavevectors, with the long-ranged forces of the Born charges. A mode's diffusivity sums its couplings to the others by the heat flux, and we gave that sum's delta function a Gaussian's standard deviation of 1.3 meV, which is four spacings of the lower half of the modes. The modes have Bose–Einstein statistics, and the structure is frozen at every temperature. Anharmonicity, the long free paths of sound waves, any electrons' heat and a film's interfaces are left out.", "known_error": "It usually reads low, and it failed its check on films. For about 55 bulk oxide glasses at room temperature, it gave a median 0.8 of the measured value, and 0.65 to 1.1 for eight in ten. About a quarter of those were measured as diffusivities, which we multiplied by our own heat capacities. For 19 oxide and nitride films the median was 0.8 too, but that range was 0.5 to 1.6, and it predicted the changes between one laboratory's films no better than assuming none. In–Zn and In–Ga–Zn oxides read 0.45 to 0.75, and no oxide of Hf or Zr could be checked. Other temperatures are nearly unchecked, and the cold values can be much lower still, as Si₃N₄'s was at 100 K.", "at_300_k_w_per_m_k": 0.887, "along_x_y_and_z_at_300_k_w_per_m_k": [0.835, 0.953, 0.871], "by_temperature_w_per_m_k": {"100 K": 0.392, "150 K": 0.571, "200 K": 0.709, "250 K": 0.812, "300 K": 0.887, "400 K": 0.982, "500 K": 1.04, "600 K": 1.07}}, "dielectric_response": {"method": "Perturbation theory in r²SCAN+rVV10 by our DFT code, on a shifted 2×2×2 mesh, with the ions' part from the harmonic modes at Γ. One soft mode can dominate that part in a cell.", "known_error": "These weren't themselves checked against measurements. In 356 oxide cells both constants were a median 2% above those of a method in VASP, whose static constant erred by about 25% against measured oxides. That one was 1.6 to 1.8 times too high for five of nine films with much La or Zr, and only 0.4 to 0.6 of the four highest measured constants, those of Nb₂O₅, SrTa₂O₆, LaLuO₃ and a bismuth borate.", "electronic_dielectric_constant": 4.95, "static_dielectric_constant": 21.3, "mean_born_charges_e": {"Al": 2.93, "Hf": 4.8, "N": -3.01, "O": -2.51, "Zr": 4.94}}, "run_times": ["r²SCAN+rVV10 relaxation, perturbation theory with a field and Allen–Feldman sums in our DFT code (99 atoms): 546 s on 16 vCPUs (AMD EPYC)."]}